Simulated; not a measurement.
{"case": "Ga in place of Ge or Si at the interface of Si on Si₀.₇₅Ge₀.₂₅(001)", "method": "The results below are calculated by density functional theory, and not measured. Each follows the name of its functional. The learned potential PET-MAD relaxed 247 starting structures. From its lowest and displacements of the best, r²SCAN in our DFT code (PAW, 500 eV, Gaussian smearing of 0.1 eV) relaxed 23 to 0.02 eV/Å on a shifted 3×3 k-mesh, and gave the listed sites' values on 7×7. The cell keeps the clean superlattice's size. HSE06, also in our DFT code, ran on the whole cell at r²SCAN's structures. Its value is its difference from r²SCAN on 3×3, added to r²SCAN's. Taking that on 2×2 instead moves the energies and shifts that are given by up to 0.01 eV. For 2 of HSE06's sites our DFT code warned that a state with a gap or unpaired electrons might lie lower, which wasn't pursued. Band edges are the bulk crystal's in the same functional, placed in the cell by the potential at its atoms. For the lower density, only each region's lowest site, and any undistorted rival of a distorted one, were relaxed again by r²SCAN in a wider cell, with spin where they had it and values on 4×4. The meshes leave a change of under about 0.03 eV between the densities unresolved. A site has spin only where a moment is given. Nothing has spin–orbit coupling.", "check_against_measurements": "Eight partition energies, of B, P and As between Si or Ge and SiGe and of Be and Zn at junctions on GaAs and InP, were compared with values worked out from measured concentrations, after scaling to the measured alloy where that differed. r²SCAN had the preferred side right in all eight and missed them by 0.05 eV (root mean square), and HSE06 by 0.07 eV, against 0.12 eV for guessing no preference. Arsenic was tested only against Ge, and the values on Si are means over two ordered alloys, of which that with 25% Ge gave P no preference. No measurement tested the segregation energies to the interface itself, the shifts, the offsets, any interstitial, any other dopant or host, or any other sort of junction.", "numerical_checks": "In 13 cases at such junctions, r²SCAN single points in VASP came within 0.02 eV of our DFT code's for one segregation energy each and any shift, and a finer k-mesh moved those by up to 0.02 eV. A longer search found no lower site for that energy. In eight more, with Li, Na, Cu, Br, Tl, Pb, Sc and Cd, r²SCAN in VASP came within 0.03 eV.", "limits": "This is one ordered interface at 0 K, with one dopant atom in each cell. It has no steps, dislocations, vacancies, clusters or second phases, which can dominate a real sample, and nothing tests whether so much of the dopant would dissolve.", "interface": "Calculated figures here are r²SCAN's, unless another method is named. The cell is a coherent (001) superlattice of 27 Å of Si₀.₇₅Ge₀.₂₅ and 27 Å of Si, in the diamond structure, at r²SCAN's lattice constant of Si₀.₇₅Ge₀.₂₅ (a = 5.495 Å). The Si is stretched by 0.9% in the plane. The Si₀.₇₅Ge₀.₂₅ is an ordered stand-in for the random alloy, in which every atom has one Ge and three Si neighbours. Its planes come in pairs, alternately of pure Si and half Ge, and it ends at both faces in one plane of pure Si. The atoms and the period were relaxed in r²SCAN from the ideal lattice's sites. No intermixed or stepped interface was tried, and there are no dislocations.", "definitions": "The segregation energy is that of the cell with Ga on the lowest site found at the interface, less that with it on the lowest found in one side's interior, both in place of Ge or Si. It is negative where the dopant prefers the interface, which reaches from about 3.7 Å under the boundary to 2.7 Å over it. The boundary is the height at which Si₀.₇₅Ge₀.₂₅, below, meets Si. The energies in sites count from that lowest site at the interface. Every cell is neutral and has one dopant, so in an interior too the dopants form a sheet. Its carriers can pass to the other side, 1 to 2 nm away, so that reference isn't a bulk crystal's at a set Fermi level. The shift is the rise that the dopant gives to the bands of Si against those of Si₀.₇₅Ge₀.₂₅, from the electrostatic potential at each side's deep atoms, followed along its slope to the boundary. Only one of the cell's two interfaces is doped. An offset is the edge of Si less that of Si₀.₇₅Ge₀.₂₅. Ga was also tried as an interstitial, with DFT only where the potential put that near the lowest. Sites that replace different atoms are compared at the chemical potentials that the crystals Si₃Ge and Si set.", "warnings": ["The alloy is one ordered arrangement. In r²SCAN two such alloys on Si departed from a steady trend with Ge by about 0.1 eV in the conduction offset and 0.06 eV in donors' energies, so smaller values needn't have a random alloy's sign."], "dopant_density_in_1e14_per_cm2": 1.66, "segregation_energy_eV": {"from the interior of Si₀.₇₅Ge₀.₂₅": {"r2SCAN": 0.0, "HSE06": 0.01}, "from the interior of Si": {"r2SCAN": -0.14, "HSE06": -0.15}}, "band_offset_shift_eV": {"r2SCAN": null, "HSE06": null}, "lowest_site_at_the_interface": {"relaxed_in": "r2SCAN", "place": "the third atomic layer of Si₀.₇₅Ge₀.₂₅", "sort": "in place of Si", "height_over_the_boundary_A": -3.5, "neighbours": "3 Si at 2.38 Å and 1 Ge at 2.41 Å", "replaces_atom": 71}, "partition_energy_eV": {"inside Si less inside Si₀.₇₅Ge₀.₂₅": {"r2SCAN": 0.14, "HSE06": 0.16}}, "band_offsets_eV": {"r2SCAN": {"clean": {"valence": -0.06, "conduction": -0.06}}, "HSE06": {"clean": {"valence": -0.09, "conduction": -0.06}}}, "at_a_lower_density_in_r2SCAN": {"dopant_density_in_1e14_per_cm2": 0.83, "segregation_energy_eV": {"from the interior of Si₀.₇₅Ge₀.₂₅": 0.03, "from the interior of Si": -0.1}, "band_offset_shift_eV": null, "neighbours_at_the_interface": "3 Si at 2.38 to 2.39 Å and 1 Ge at 2.42 Å"}, "sites": [{"relaxed_in": "r2SCAN", "place": "the interior of Si₀.₇₅Ge₀.₂₅", "sort": "in place of Si", "height_over_the_boundary_A": -15.8, "neighbours": "3 Si at 2.38 Å and 1 Ge at 2.42 Å", "replaces_atom": 33, "counts_as_the_interface": false, "energy_eV": {"r2SCAN": 0.0, "HSE06": -0.01}}, {"relaxed_in": "r2SCAN", "place": "the interior of Si₀.₇₅Ge₀.₂₅", "sort": "in place of Ge", "height_over_the_boundary_A": -14.5, "neighbours": "3 Si at 2.38 Å and 1 Ge at 2.41 Å", "replaces_atom": 37, "counts_as_the_interface": false, "energy_eV": {"r2SCAN": 0.02}}, {"relaxed_in": "r2SCAN", "place": "the sixth atomic layer of Si₀.₇₅Ge₀.₂₅", "sort": "in place of Si", "height_over_the_boundary_A": -7.5, "neighbours": "3 Si at 2.38 Å and 1 Ge at 2.42 Å", "replaces_atom": 59, "counts_as_the_interface": false, "energy_eV": {"r2SCAN": -0.02}}, {"relaxed_in": "r2SCAN", "place": "the third atomic layer of Si₀.₇₅Ge₀.₂₅", "sort": "in place of Si", "height_over_the_boundary_A": -3.5, "neighbours": "3 Si at 2.38 Å and 1 Ge at 2.41 Å", "replaces_atom": 71, "counts_as_the_interface": true, "energy_eV": {"r2SCAN": 0.0, "HSE06": 0.0}, "band_offset_shift_eV": {"r2SCAN": null, "HSE06": null}}, {"relaxed_in": "r2SCAN", "place": "the third atomic layer of Si₀.₇₅Ge₀.₂₅", "sort": "in place of Ge", "height_over_the_boundary_A": -3.5, "neighbours": "3 Si at 2.38 Å and 1 Ge at 2.42 Å", "replaces_atom": 69, "counts_as_the_interface": true, "energy_eV": {"r2SCAN": 0.03}, "band_offset_shift_eV": {"r2SCAN": null}}, {"relaxed_in": "r2SCAN", "place": "the second atomic layer of Si₀.₇₅Ge₀.₂₅", "sort": "in place of Si", "height_over_the_boundary_A": -2.0, "neighbours": "3 Si at 2.38 Å and 1 Ge at 2.42 Å", "replaces_atom": 75, "counts_as_the_interface": true, "energy_eV": {"r2SCAN": 0.01, "HSE06": 0.01}, "band_offset_shift_eV": {"r2SCAN": null, "HSE06": null}}, {"relaxed_in": "r2SCAN", "place": "the first atomic layer of Si₀.₇₅Ge₀.₂₅", "sort": "in place of Si", "height_over_the_boundary_A": -0.7, "neighbours": "3 Si at 2.38 Å and 1 Ge at 2.42 Å", "replaces_atom": 77, "counts_as_the_interface": true, "energy_eV": {"r2SCAN": 0.03}, "band_offset_shift_eV": {"r2SCAN": null}}, {"relaxed_in": "r2SCAN", "place": "the interior of Si", "sort": "in place of Si", "height_over_the_boundary_A": 12.8, "neighbours": "4 Si at 2.38 Å", "replaces_atom": 117, "counts_as_the_interface": false, "energy_eV": {"r2SCAN": 0.14, "HSE06": 0.15}}], "change_in_an_electrons_potential_energy": {"about": "In r²SCAN, with the dopant on that lowest site: the median over the other atoms in slices of 4 Å, against the deep atoms of Si₀.₇₅Ge₀.₂₅.", "height_over_the_boundary_A": [-25, -22, -19, -14, -10, -6, -2, 2, 6, 10, 14, 18, 22, 26], "eV": [-0.03, -0.04, -0.03, -0.02, 0.03, 0.15, 0.18, 0.09, 0.04, 0.02, 0.0, -0.01, -0.02, -0.03]}, "why_null": ["For r²SCAN's shift, HSE06's shift, the lower density's shift and a shift in sites: the doped cell has a partly filled band or bent bands, so that the shift depends on where it's read."], "structures": {"about": "Cartesian positions in Å, both relaxed in r²SCAN. The doped one has the lowest site at the interface, and began from PET-MAD's relaxed structure. Atoms count from 1.", "cell": [[7.7711, 0.0, 0.0], [0.0, 7.7711, 0.0], [0.0, 0.0, 54.504]], "boundary_z": 27.49, "clean": ["Si 3.889 1.916 0.688", "Si 0.004 5.802 0.689", "Si 3.889 5.855 0.688", "Si 0.003 1.969 0.688", "Ge -0.028 0.000 2.053", "Ge 3.858 3.886 2.053", "Si 3.914 0.000 2.068", "Si 0.029 3.886 2.067", "Ge 1.962 0.000 3.456", "Ge 5.848 3.885 3.457", "Si 5.813 0.000 3.469", "Si 1.928 3.885 3.469", "Si 1.944 1.959 4.836", "Si 5.830 5.844 4.836", "Si 1.944 5.811 4.836", "Si 5.830 1.926 4.836", "Si 3.887 1.922 6.182", "Si 0.001 5.807 6.182", "Si 3.887 5.848 6.182", "Si 0.001 1.963 6.182", "Ge -0.022 -0.001 7.554", "Ge 3.863 3.885 7.553", "Si 3.906 0.000 7.556", "Si 0.021 3.885 7.557", "Ge 1.964 0.000 8.957", "Ge 5.849 3.885 8.956", "Si 5.809 -0.001 8.958", "Si 1.924 3.885 8.958", "Si 1.942 1.961 10.330", "Si 5.828 5.847 10.330", "Si 1.942 5.809 10.330", "Si 5.828 1.923 10.330", "Si 3.885 1.923 11.676", "Si -0.001 5.808 11.676", "Si 3.885 5.848 11.676", "Si -0.001 1.962 11.676", "Ge -0.023 -0.001 13.049", "Ge 3.862 3.885 13.049", "Si 3.903 0.000 13.050", "Si 0.018 3.885 13.050", "Ge 1.962 0.001 14.452", "Ge 5.848 3.886 14.452", "Si 5.807 0.000 14.451", "Si 1.921 3.886 14.451", "Si 1.941 1.963 15.825", "Si 5.825 5.848 15.825", "Si 1.940 5.809 15.825", "Si 5.826 1.924 15.824", "Si 3.883 1.924 17.171", "Si -0.003 5.810 17.170", "Si 3.883 5.848 17.171", "Si -0.003 1.963 17.170", "Ge -0.023 0.000 18.544", "Ge 3.862 3.886 18.544", "Si 3.902 0.001 18.543", "Si 0.016 3.886 18.543", "Ge 1.963 0.001 19.948", "Ge 5.847 3.886 19.947", "Si 5.805 0.001 19.944", "Si 1.919 3.886 19.944", "Si 1.940 1.965 21.319", "Si 5.826 5.849 21.319", "Si 1.940 5.808 21.319", "Si 5.825 1.923 21.319", "Si 3.882 1.927 22.665", "Si -0.003 5.813 22.665", "Si 3.882 5.846 22.665", "Si -0.003 1.960 22.665", "Ge -0.020 0.001 24.044", "Ge 3.865 3.887 24.044", "Si 3.900 0.001 24.032", "Si 0.014 3.886 24.032", "Ge 1.969 0.000 25.447", "Ge 5.855 3.885 25.448", "Si 5.799 0.000 25.433", "Si 1.913 3.886 25.433", "Si 1.939 1.969 26.813", "Si 5.825 5.856 26.812", "Si 1.939 5.802 26.813", "Si 5.825 1.916 26.813", "Si 3.882 1.950 28.161", "Si -0.003 5.835 28.162", "Si 3.882 5.821 28.161", "Si -0.003 1.936 28.161", "Si 0.005 0.000 29.520", "Si 3.891 3.885 29.520", "Si 3.876 0.000 29.507", "Si -0.009 3.886 29.508", "Si 1.943 0.000 30.871", "Si 5.829 3.885 30.871", "Si 5.824 0.000 30.859", "Si 1.938 3.885 30.859", "Si 1.941 1.946 32.217", "Si 5.827 5.831 32.217", "Si 1.941 5.825 32.217", "Si 5.827 1.940 32.217", "Si 3.884 1.944 33.569", "Si -0.001 5.829 33.568", "Si 3.884 5.827 33.568", "Si -0.002 1.942 33.569", "Si 0.000 0.000 34.921", "Si 3.885 3.886 34.921", "Si 3.883 0.000 34.919", "Si -0.002 3.886 34.919", "Si 1.942 0.000 36.273", "Si 5.828 3.885 36.273", "Si 5.827 0.000 36.271", "Si 1.941 3.885 36.271", "Si 1.942 1.943 37.624", "Si 5.827 5.829 37.623", "Si 1.942 5.828 37.623", "Si 5.827 1.942 37.623", "Si 3.885 1.943 38.975", "Si -0.001 5.828 38.975", "Si 3.885 5.828 38.975", "Si -0.001 1.943 38.975", "Si 0.000 0.000 40.326", "Si 3.885 3.885 40.327", "Si 3.885 0.000 40.327", "Si -0.001 3.886 40.327", "Si 1.942 0.000 41.678", "Si 5.828 3.886 41.678", "Si 5.828 0.000 41.678", "Si 1.943 3.886 41.678", "Si 1.943 1.943 43.030", "Si 5.828 5.828 43.030", "Si 1.943 5.829 43.030", "Si 5.828 1.943 43.030", "Si 3.886 1.943 44.381", "Si 0.000 5.828 44.381", "Si 3.886 5.829 44.381", "Si 0.000 1.943 44.382", "Si 0.000 0.000 45.732", "Si 3.886 3.886 45.732", "Si 3.886 0.000 45.734", "Si 0.001 3.886 45.734", "Si 1.942 0.001 47.084", "Si 5.828 3.886 47.084", "Si 5.830 0.001 47.085", "Si 1.945 3.886 47.086", "Si 1.944 1.942 48.437", "Si 5.829 5.828 48.436", "Si 1.944 5.830 48.436", "Si 5.829 1.944 48.436", "Si 3.887 1.941 49.788", "Si 0.001 5.826 49.788", "Si 3.887 5.831 49.788", "Si 0.001 1.946 49.788", "Si -0.001 0.001 51.133", "Si 3.885 3.886 51.133", "Si 3.890 0.000 51.146", "Si 0.004 3.886 51.146", "Si 1.938 0.000 52.485", "Si 5.823 3.886 52.485", "Si 5.837 0.000 52.498", "Si 1.952 3.886 52.497", "Si 1.946 1.936 53.843", "Si 5.832 5.821 53.844", "Si 1.946 5.836 53.843", "Si 5.831 1.950 53.844"], "doped": ["Si 3.884 1.927 0.695", "Si -0.001 5.813 0.696", "Si 3.884 5.866 0.695", "Si -0.001 1.980 0.696", "Ge -0.032 0.011 2.060", "Ge 3.854 3.897 2.060", "Si 3.909 0.011 2.074", "Si 0.024 3.897 2.075", "Ge 1.958 0.011 3.463", "Ge 5.843 3.896 3.463", "Si 5.808 0.011 3.475", "Si 1.923 3.896 3.476", "Si 1.939 1.970 4.842", "Si 5.825 5.856 4.842", "Si 1.939 5.823 4.842", "Si 5.824 1.937 4.842", "Si 3.882 1.933 6.189", "Si -0.004 5.819 6.188", "Si 3.882 5.860 6.189", "Si -0.004 1.974 6.188", "Ge -0.027 0.011 7.560", "Ge 3.858 3.897 7.560", "Si 3.901 0.011 7.563", "Si 0.016 3.896 7.562", "Ge 1.958 0.010 8.963", "Ge 5.845 3.896 8.962", "Si 5.804 0.010 8.965", "Si 1.918 3.896 8.963", "Si 1.936 1.973 10.336", "Si 5.823 5.857 10.336", "Si 1.936 5.819 10.336", "Si 5.823 1.935 10.337", "Si 3.879 1.935 11.681", "Si -0.006 5.818 11.684", "Si 3.880 5.856 11.681", "Si -0.005 1.973 11.684", "Ge -0.027 0.010 13.056", "Ge 3.858 3.896 13.056", "Si 3.899 0.011 13.050", "Si 0.013 3.896 13.059", "Ge 1.961 0.010 14.455", "Ge 5.843 3.895 14.460", "Si 5.799 0.010 14.453", "Si 1.917 3.896 14.459", "Si 1.939 1.970 15.829", "Si 5.817 5.861 15.828", "Si 1.939 5.822 15.830", "Si 5.818 1.930 15.830", "Si 3.878 1.933 17.181", "Si -0.009 5.827 17.167", "Si 3.879 5.858 17.181", "Si -0.006 1.963 17.169", "Ge -0.028 0.009 18.556", "Ge 3.859 3.896 18.556", "Si 3.897 0.011 18.557", "Si 0.012 3.897 18.520", "Ge 1.958 0.010 19.964", "Ge 5.863 3.896 19.936", "Si 5.801 0.011 19.960", "Si 1.897 3.897 19.930", "Si 1.933 1.990 21.319", "Si 5.817 5.846 21.322", "Si 1.935 5.804 21.322", "Si 5.817 1.948 21.321", "Si 3.872 1.948 22.650", "Si -0.009 5.827 22.677", "Si 3.875 5.839 22.656", "Si -0.010 1.962 22.678", "Ge -0.019 0.009 24.079", "Ge 3.859 3.892 24.026", "Ga 3.912 0.011 24.028", "Si 0.010 3.895 24.041", "Ge 1.973 0.007 25.468", "Ge 5.842 3.892 25.452", "Si 5.809 0.006 25.467", "Si 1.916 3.891 25.440", "Si 1.924 1.972 26.824", "Si 5.837 5.863 26.828", "Si 1.926 5.814 26.822", "Si 5.838 1.923 26.828", "Si 3.880 1.957 28.163", "Si -0.002 5.825 28.188", "Si 3.880 5.826 28.164", "Si -0.004 1.960 28.190", "Si 0.004 0.007 29.526", "Si 3.889 3.892 29.526", "Si 3.875 0.007 29.510", "Si -0.008 3.894 29.544", "Si 1.943 0.007 30.878", "Si 5.822 3.893 30.888", "Si 5.821 0.006 30.866", "Si 1.945 3.892 30.878", "Si 1.943 1.949 32.229", "Si 5.823 5.840 32.228", "Si 1.943 5.835 32.228", "Si 5.824 1.945 32.227", "Si 3.884 1.948 33.581", "Si -0.002 5.836 33.576", "Si 3.883 5.837 33.582", "Si -0.003 1.947 33.576", "Si -0.001 0.006 34.930", "Si 3.884 3.892 34.930", "Si 3.883 0.007 34.933", "Si -0.003 3.892 34.926", "Si 1.940 0.007 36.283", "Si 5.827 3.892 36.281", "Si 5.827 0.007 36.282", "Si 1.940 3.892 36.279", "Si 1.940 1.951 37.633", "Si 5.827 5.835 37.633", "Si 1.940 5.834 37.632", "Si 5.827 1.950 37.633", "Si 3.884 1.950 38.983", "Si -0.002 5.835 38.984", "Si 3.883 5.835 38.983", "Si -0.002 1.950 38.985", "Si -0.002 0.007 40.335", "Si 3.884 3.893 40.335", "Si 3.884 0.007 40.335", "Si -0.002 3.893 40.336", "Si 1.941 0.007 41.687", "Si 5.826 3.893 41.687", "Si 5.826 0.008 41.687", "Si 1.941 3.893 41.687", "Si 1.941 1.950 43.038", "Si 5.826 5.836 43.038", "Si 1.941 5.836 43.038", "Si 5.826 1.951 43.038", "Si 3.884 1.951 44.390", "Si -0.002 5.836 44.390", "Si 3.884 5.837 44.390", "Si -0.002 1.951 44.390", "Si -0.002 0.008 45.740", "Si 3.883 3.894 45.740", "Si 3.884 0.009 45.742", "Si -0.001 3.894 45.742", "Si 1.940 0.009 47.092", "Si 5.826 3.895 47.092", "Si 5.828 0.009 47.094", "Si 1.942 3.895 47.093", "Si 1.941 1.951 48.444", "Si 5.827 5.837 48.444", "Si 1.941 5.839 48.444", "Si 5.827 1.953 48.444", "Si 3.884 1.950 49.796", "Si -0.002 5.836 49.796", "Si 3.884 5.841 49.796", "Si -0.002 1.955 49.796", "Si -0.005 0.010 51.141", "Si 3.881 3.896 51.141", "Si 3.886 0.010 51.153", "Si 0.001 3.896 51.153", "Si 1.934 0.011 52.492", "Si 5.819 3.896 52.492", "Si 5.834 0.010 52.505", "Si 1.948 3.896 52.505", "Si 1.941 1.946 53.851", "Si 5.827 5.832 53.851", "Si 1.941 5.846 53.851", "Si 5.827 1.961 53.851"]}, "run_times": ["r²SCAN relaxation in our DFT code, 28 runs (160 to 320 atoms): 66 to 249 s each on 16 vCPUs (AMD EPYC).", "search of the dopant's sites with the learned potential PET-MAD (160 atoms): 542 s on 16 vCPUs (AMD EPYC).", "r²SCAN single point in our DFT code, 29 runs (2 to 160 atoms): 8 to 339 s each on 16 vCPUs (AMD EPYC).", "HSE06 single point in our DFT code, 5 runs (160 atoms): 128 to 163 s each on 32 vCPUs (AMD EPYC).", "HSE06 single point in our DFT code, 5 runs (160 atoms): 99 to 118 s each on 16 vCPUs (AMD EPYC).", "r²SCAN single point in our DFT code, 4 runs (320 atoms): 146 to 329 s each on 32 vCPUs (AMD EPYC).", "r²SCAN band edges of a bulk crystal in our DFT code, 4 runs (2 to 8 atoms): 5 to 10 s each on 16 vCPUs (AMD EPYC).", "HSE06 band edges of a bulk crystal in our DFT code, 2 runs (2 to 8 atoms): 11 to 12 s each on 16 vCPUs (AMD EPYC)."]}